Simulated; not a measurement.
{"material": "amorphous SiO₂/largely crystalline HfO₂ with an oxide layer of 75% Pa and 25% Ga", "family": "dipole layers between amorphous silica and largely crystalline hafnia", "design": {"dopant": "Pa", "codopant": "Ga", "share": 25}, "added_cations_1e14_per_cm2": {"Ga": 1.81, "Pa": 5.44}, "method": "Learned potentials made this structure. NEP89 quenched the two films, and PET-MAD relaxed them, and then, with every mass set to 25 u, melted the middle of the stack at 5000 K, held it at 3200 K for 4.5 ps, cooled it to 1400 K in 9 ps and then to 100 K, and relaxed it. r²SCAN at 500 eV (PAW, Γ point, dipole correction) then relaxed it for up to 12 steps, towards 0.12 eV/Å. Atoms tagged 0 stayed where the potentials put them, and those tagged 2 moved as one body. The undoped stacks' and crystalline oxides' values were calculated beforehand in the DFT code, with the same PAW files. A threshold shift is the vacuum step of a blank, which is the same stack with a layer of HfO₂, less this stack's.", "check_against_measurements": "This method missed its check: for six elements, differences between mean shifts were 0.32 V off, where 0.25 was allowed and predicting no change gives 0.44. That supports a large change's direction, and not its size. The other quantities are unchecked. No measured shift was compared for Ga. No measured shift was compared for Pa.", "limits": "There is no silicon channel, gate metal or fixed charge, and the layer was put at the interface by hand. The potentials have no explicit long-range electrostatics. PET-MAD's energies favour large dipoles more than r²SCAN's do, so it probably exaggerates differences between layers. The slab's free faces can set its gap. The melt's height is fixed by an assumed volume for each oxide, which the added thickness mostly repeats.", "note": "This is one small glass. Its step scatters from glass to glass by 0.6 to 1.2 V, depending on the layer, so only the mean of many is a prediction. A state's shares are as the DFT code divides it among the atoms, and another division would give other shares.", "zero_of_the_shifts": "The blank only adds HfO₂ to HfO₂, which should shift nothing, yet its vacuum step lies 0.26 ± 0.05 V from that of the stack with no layer, for an unknown cause. So the zero of these shifts is unsure by about that much, and those from the blank were mostly more negative than the measured ones. This layer's mean shift is negative from the blank and positive from the stack with no layer, so the calculation doesn't show which way it moves a threshold.", "threshold_shift_of_all_cells_V": {"mean": -0.136, "standard_error": 0.065, "cells": 128, "mean_from_the_stack_with_no_layer": 0.129}, "r2SCAN": {"vacuum_step_hafnia_less_silica_eV": -2.176, "slab_gap_eV": 2.793, "highest_filled_state_shares": {"O": 0.96, "Si": 0.03, "Hf": 0.01, "Pa": 0.0, "Ga": 0.0}, "lowest_empty_state_shares": {"O": 0.11, "Si": 0.0, "Hf": 0.01, "Pa": 0.88, "Ga": 0.0}, "threshold_shift_V": 0.399, "largest_force_left_eV_per_angstrom": 0.11, "dopants": {"Ga": {"effective_coordination_number": 4.71, "oxygen_bond_angstrom": 1.899, "share_of_its_oxygens_on_Si": 0.4, "share_of_its_oxygens_on_Hf": 0.7}, "Pa": {"effective_coordination_number": 5.08, "oxygen_bond_angstrom": 2.171, "share_of_its_oxygens_on_Si": 0.36, "share_of_its_oxygens_on_Hf": 0.6}}, "Si_O_Si_bridges": 36, "oxygens_on_one_Si": 24, "O_O_bonds": 0}, "structure_from_the_learned_potentials": {"cell_angstrom": [10.5, 10.5, 30.0], "elements": "O O Si O Si Si Si O O O O Si O O O O O O O Si O Si O Si O Si Si O O Si O Si O O O O O Si O O Si O Si Si O O Si O O O O Si Si O O O Si O Si O O O O O O O O Si O Si Si O O O O O Hf O O Hf Hf Hf O O Hf O O O O O Hf O O Hf Hf Hf Hf O O O O O Hf O Hf O O O Hf O O O O O O O Hf Hf Hf Hf Hf O Hf Hf O O O O O O Hf O O Hf O O O Hf O O Hf O O O O O O O O Pa O Ga O O Pa O O O Pa O O Pa Pa O Ga O Pa O O O", "tags": "10101110010010010110101010010010010000111011101000000100111001110110001011212111111121122221121212111121122121122222111111212111111121111221111111111111111111111111111111", "positions_angstrom": [[3.727, 1.496, 10.063], [4.858, 1.587, 7.659], [4.934, 6.78, 9.521], [4.294, 5.002, 6.737], [10.229, 5.701, 15.179], [4.459, 5.111, 12.017], [0.305, 7.909, 11.569], [9.667, 4.363, 6.142], [8.791, 8.791, 8.285], [4.458, 6.045, 15.268], [9.619, 6.216, 7.805], [8.195, 3.984, 6.763], [1.555, 8.993, 11.624], [8.882, 0.385, 5.19], [7.023, 5.058, 6.406], [9.231, 2.87, 10.57], [2.601, 3.229, 5.926], [2.653, 0.202, 13.258], [6.569, 3.12, 10.021], [2.325, 1.642, 6.027], [5.713, 5.852, 12.728], [7.65, 1.052, 6.036], [0.89, 6.559, 12.18], [9.894, 7.629, 8.542], [2.032, 1.416, 15.688], [5.708, 5.776, 6.994], [1.197, 8.036, 6.266], [8.334, 10.137, 14.04], [0.794, 8.129, 7.863], [0.125, 5.529, 6.711], [5.879, 7.855, 10.21], [8.999, 10.402, 8.291], [2.305, 1.253, 7.63], [3.148, 8.052, 13.554], [0.942, 1.291, 5.284], [7.701, 0.554, 7.588], [5.988, 5.991, 8.582], [3.509, 1.893, 8.536], [7.266, 3.55, 13.671], [7.433, 5.99, 20.346], [2.926, 9.296, 12.474], [0.524, 9.231, 5.413], [5.803, 9.242, 10.994], [2.215, 2.49, 16.883], [5.91, 0.798, 18.551], [8.339, 3.732, 8.359], [8.229, 7.474, 16.705], [3.242, 3.494, 8.546], [4.696, 9.592, 7.102], [5.389, 7.23, 6.333], [7.774, 2.646, 5.984], [4.857, 0.524, 6.401], [4.173, 8.086, 7.01], [8.025, 5.092, 10.957], [3.883, 7.493, 8.504], [3.593, 0.827, 5.418], [8.029, 3.792, 9.955], [7.536, 7.442, 13.883], [8.127, 8.786, 13.142], [1.544, 5.079, 7.371], [6.196, 0.616, 5.503], [7.626, 1.371, 11.919], [4.15, 5.874, 10.609], [7.014, 9.125, 12.039], [0.556, 6.672, 5.645], [9.145, 0.352, 9.829], [9.63, 7.043, 15.976], [10.387, 0.167, 5.77], [2.803, 8.039, 6.15], [2.924, 4.26, 7.141], [9.041, 1.363, 11.087], [10.269, 0.291, 7.381], [4.911, 2.607, 21.525], [8.359, 0.739, 22.048], [6.006, 4.336, 22.986], [8.691, 0.973, 18.158], [1.731, 6.082, 23.963], [4.923, 6.059, 21.514], [4.416, 6.268, 18.04], [9.194, 7.662, 20.088], [6.526, 5.879, 18.485], [1.728, 2.417, 19.928], [5.335, 9.119, 16.95], [8.379, 7.832, 21.982], [9.416, 0.834, 23.74], [7.602, 2.612, 20.468], [8.262, 4.355, 18.332], [6.004, 0.836, 22.993], [8.202, 2.583, 24.087], [3.061, 7.834, 23.924], [6.894, 6.088, 22.368], [4.597, 3.504, 11.902], [10.153, 2.944, 20.016], [1.731, 9.58, 23.966], [4.029, 7.837, 22.096], [6.894, 2.585, 22.368], [3.038, 5.781, 16.639], [8.2, 6.078, 24.083], [10.404, 8.868, 18.659], [8.43, 4.402, 22.018], [0.59, 7.942, 20.836], [3.128, 7.836, 20.157], [9.418, 4.334, 23.728], [7.152, 2.255, 16.32], [5.355, 2.346, 17.492], [3.057, 0.832, 23.914], [10.48, 2.576, 23.024], [3.08, 7.899, 16.381], [6.894, 9.586, 22.371], [10.139, 5.775, 20.067], [2.482, 6.106, 22.081], [8.2, 9.58, 24.093], [10.479, 6.081, 23.027], [10.478, 9.58, 23.036], [6.004, 7.836, 22.994], [0.691, 4.329, 24.8], [3.941, 4.321, 22.063], [3.988, 0.844, 22.06], [4.132, 8.253, 18.291], [5.524, 1.785, 10.939], [7.682, 5.364, 12.885], [10.105, 4.457, 16.17], [9.416, 7.834, 23.736], [6.967, 9.693, 18.255], [3.059, 4.336, 23.912], [9.578, 8.471, 12.483], [2.962, 0.802, 20.274], [2.529, 9.547, 22.106], [3.202, 5.078, 13.066], [3.342, 2.246, 18.03], [1.659, 9.586, 20.176], [5.009, 9.591, 21.489], [0.691, 0.834, 24.81], [8.99, 1.159, 20.134], [6.002, 8.035, 19.096], [2.432, 9.524, 18.277], [0.91, 2.514, 17.863], [1.73, 2.581, 23.961], [0.69, 7.828, 24.808], [8.008, 9.608, 20.094], [1.608, 6.191, 20.153], [10.183, 0.942, 12.15], [5.261, 1.387, 12.978], [2.416, 2.593, 22.05], [1.65, 6.534, 18.084], [1.327, 6.194, 15.113], [9.45, 5.463, 13.831], [2.575, 3.892, 16.132], [4.301, 9.33, 11.648], [3.538, 2.551, 13.826], [4.76, 2.311, 15.459], [8.843, 4.331, 20.16], [2.498, 4.326, 20.152], [5.695, 4.081, 18.242], [9.147, 2.816, 17.102], [0.572, 9.513, 15.241], [1.592, 2.665, 13.363], [9.482, 1.872, 15.087], [0.996, 8.471, 16.937], [0.444, 0.649, 20.363], [10.192, 7.564, 10.119], [7.186, 1.505, 14.136], [0.574, 0.811, 14.024], [5.681, 9.681, 14.432], [2.141, 6.49, 13.429], [6.883, 6.586, 16.466], [5.281, 7.913, 14.949], [6.035, 0.042, 10.124], [8.042, 9.06, 16.633], [8.408, 7.116, 18.29]]}, "structure_after_r2SCAN": {"cell_angstrom": [10.5, 10.5, 30.0], "elements": "O O Si O Si Si Si O O O O Si O O O O O O O Si O Si O Si O Si Si O O Si O Si O O O O O Si O O Si O Si Si O O Si O O O O Si Si O O O Si O Si O O O O O O O O Si O Si Si O O O O O Hf O O Hf Hf Hf O O Hf O O O O O Hf O O Hf Hf Hf Hf O O O O O Hf O Hf O O O Hf O O O O O O O Hf Hf Hf Hf Hf O Hf Hf O O O O O O Hf O O Hf O O O Hf O O Hf O O O O O O O O Pa O Ga O O Pa O O O Pa O O Pa Pa O Ga O Pa O O O", "tags": "10101110010010010110101010010010010000111011101000000100111001110110001011212111111121122221121212111121122121122222111111212111111121111221111111111111111111111111111111", "positions_angstrom": [[3.72, 1.444, 10.049], [4.858, 1.587, 7.659], [4.911, 6.732, 9.527], [4.294, 5.002, 6.737], [10.257, 5.382, 15.198], [4.449, 4.985, 12.017], [0.32, 7.788, 11.559], [9.667, 4.363, 6.142], [8.791, 8.791, 8.285], [4.479, 5.9, 15.242], [9.619, 6.216, 7.805], [8.195, 3.984, 6.763], [1.595, 8.839, 11.598], [8.882, 0.385, 5.19], [7.023, 5.058, 6.406], [9.209, 2.83, 10.584], [2.601, 3.229, 5.926], [2.602, 0.055, 13.238], [6.571, 3.051, 9.997], [2.325, 1.642, 6.027], [5.695, 5.729, 12.762], [7.65, 1.052, 6.036], [0.853, 6.42, 12.178], [9.894, 7.629, 8.542], [2.106, 1.172, 15.55], [5.708, 5.776, 6.994], [1.197, 8.036, 6.266], [8.455, 10.058, 14.013], [0.794, 8.129, 7.863], [0.125, 5.529, 6.711], [5.868, 7.75, 10.287], [8.999, 10.402, 8.291], [2.305, 1.253, 7.63], [3.167, 7.896, 13.538], [0.942, 1.291, 5.284], [7.701, 0.554, 7.588], [5.988, 5.991, 8.582], [3.509, 1.893, 8.536], [7.241, 3.36, 13.666], [7.333, 5.564, 20.296], [2.943, 9.156, 12.472], [0.524, 9.231, 5.413], [5.834, 9.156, 11.021], [2.276, 2.146, 16.825], [5.901, 0.43, 18.417], [8.339, 3.732, 8.359], [8.216, 7.122, 16.674], [3.242, 3.494, 8.546], [4.696, 9.592, 7.102], [5.389, 7.23, 6.333], [7.774, 2.646, 5.984], [4.857, 0.524, 6.401], [4.173, 8.086, 7.01], [7.989, 5.018, 10.993], [3.883, 7.493, 8.504], [3.593, 0.827, 5.418], [8.017, 3.749, 9.944], [7.579, 7.328, 13.872], [8.178, 8.687, 13.15], [1.544, 5.079, 7.371], [6.196, 0.616, 5.503], [7.603, 1.291, 11.934], [4.153, 5.782, 10.618], [7.062, 9.058, 12.059], [0.556, 6.672, 5.645], [9.124, 0.326, 9.834], [9.657, 6.716, 16.017], [10.387, 0.167, 5.77], [2.803, 8.039, 6.15], [2.924, 4.26, 7.141], [9.011, 1.321, 11.09], [10.269, 0.291, 7.381], [4.815, 2.202, 21.497], [8.25, 0.344, 22.019], [5.904, 3.93, 22.951], [8.661, 0.598, 18.137], [1.629, 5.676, 23.928], [4.828, 5.656, 21.485], [4.382, 5.943, 18.024], [9.163, 7.287, 20.08], [6.47, 5.54, 18.415], [1.626, 2.02, 19.915], [5.324, 8.704, 16.894], [8.278, 7.428, 21.939], [9.314, 0.427, 23.705], [7.518, 2.225, 20.437], [8.215, 4.013, 18.251], [5.902, 0.429, 22.958], [8.1, 2.177, 24.052], [2.958, 7.428, 23.889], [6.792, 5.682, 22.332], [4.609, 3.379, 11.918], [10.038, 2.565, 19.833], [1.629, 9.173, 23.931], [3.931, 7.431, 22.073], [6.792, 2.178, 22.333], [3.064, 5.498, 16.564], [8.098, 5.672, 24.048], [10.404, 8.508, 18.706], [8.349, 4.005, 21.977], [0.526, 7.528, 20.868], [3.049, 7.452, 20.129], [9.316, 3.928, 23.693], [7.227, 1.961, 16.274], [5.401, 2.019, 17.374], [2.954, 0.425, 23.879], [10.377, 2.17, 22.989], [3.01, 7.619, 16.4], [6.792, 9.179, 22.336], [10.064, 5.388, 20.018], [2.389, 5.693, 22.046], [8.098, 9.173, 24.058], [10.376, 5.675, 22.992], [10.376, 9.173, 23.001], [5.902, 7.429, 22.96], [0.589, 3.923, 24.765], [3.845, 3.92, 22.039], [3.889, 0.438, 22.033], [4.089, 7.92, 18.296], [5.52, 1.702, 10.888], [7.652, 5.187, 12.919], [10.19, 4.146, 16.205], [9.314, 7.428, 23.701], [6.971, 9.336, 18.201], [2.956, 3.929, 23.877], [9.657, 8.409, 12.524], [2.87, 0.418, 20.227], [2.437, 9.154, 22.081], [3.179, 4.915, 13.054], [3.43, 1.823, 17.895], [1.558, 9.2, 20.16], [4.912, 9.189, 21.459], [0.589, 0.428, 24.774], [8.902, 0.763, 20.11], [5.942, 7.72, 19.086], [2.366, 9.172, 18.28], [0.967, 2.103, 17.8], [1.628, 2.174, 23.926], [0.588, 7.422, 24.773], [7.954, 9.242, 20.059], [1.54, 5.8, 20.094], [10.174, 0.883, 12.128], [5.198, 1.208, 12.902], [2.318, 2.198, 22.02], [1.631, 6.183, 18.038], [1.336, 5.922, 15.086], [9.433, 5.198, 13.866], [2.66, 3.583, 16.124], [4.341, 9.246, 11.705], [3.449, 2.32, 13.777], [4.882, 2.025, 15.312], [8.726, 3.963, 20.108], [2.394, 3.923, 20.107], [5.642, 3.748, 18.161], [9.2, 2.487, 17.132], [0.592, 9.296, 15.302], [1.545, 2.448, 13.376], [9.591, 1.652, 15.161], [0.979, 8.139, 16.937], [0.357, 0.291, 20.407], [10.172, 7.516, 10.122], [7.008, 1.308, 14.113], [0.45, 0.533, 14.003], [5.806, 9.562, 14.461], [2.128, 6.332, 13.403], [6.901, 6.219, 16.391], [5.332, 7.748, 14.893], [6.041, -0.06, 10.126], [8.025, 8.704, 16.563], [8.334, 6.82, 18.276]]}, "run_times": ["melt and quench of 2 cells with the learned potential PET-MAD, 64 runs (170 atoms): 2,707 to 6,638 s each on 4 vCPUs (AMD EPYC, Intel Xeon).", "r²SCAN relaxation, 128 runs (170 atoms): 291 to 1,567 s each on 16 vCPUs (AMD EPYC, Intel Xeon).", "HSE06 single point, 4 runs (170 atoms): 476 to 1,054 s each on 16 vCPUs (AMD EPYC, Intel Xeon)."]}